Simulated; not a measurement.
{"formula": "InNpCl5", "space_group": "C2/c", "property": "effective masses", "method": {"name": "r²SCAN+rVV10 without spin–orbit coupling or phonons, as the bare bands' conductivity masses, averaged over each edge's carriers at 300 K", "program": "The DFT code and BoltzTraP2 26.3.1"}, "notes": ["A carrier's mass is the harmonic mean over directions.", "The distance to the next band is the least at one k-point, among the states within 0.1 eV of the edge.", "The moments are held in their order, which a real crystal may have lost at 300 K. Another order, even of nearly the same energy, can halve or double a heavy mass.", "Values are capped at 50 mₑ. A heavier mass is only rough, and the interpolation's noise can make it far too light.", "In reality an actinide's 5f bands are much changed by spin–orbit coupling and by correlation, which are left out, so the figures for any edge that is made of them are only a rough guide.", "The remaining notes are on the crystal's structure and ground state.", "A partly filled 5f shell has several states in r²SCAN, and a calculation can end in one that is up to 0.1 eV per atom above the lowest, with another gap and another ranking of the magnetic orders.", "The ground state's moments on neptunium are the spins alone, without the orbital moments that spin–orbit coupling brings. The real moments on neptunium, and their order, may be quite different, or they may vanish.", "r²SCAN puts the filled 5f levels of neptunium too high and the empty ones too low, so the real gap may be much wider than r²SCAN's, as it was by 1.5 to 2 eV in our tests of three dioxides.", "r²SCAN+rVV10 can choose the wrong magnetic order, or give one to a crystal that really has none."], "caution": "Some of these results are doubtful; see the notes after them.", "structure": {"cell": {"a": 11.452, "b": 7.359, "c": 10.875, "beta": 114.17}, "sites": [["In", "4e", 0, 0.4965, 0.25], ["Np", "4a", 0, 0, 0], ["Cl", "4e", 0, 0.0472, 0.25], ["Cl", "8f", 0.1131, 0.3103, 1.0334], ["Cl", "8f", 0.2111, 0.1647, 0.6232]], "relaxed_in": "r²SCAN+rVV10", "starting_structure": "a calculated one from the Alexandria database"}, "values": {"electron_mass_mₑ": 30, "electron_masses_by_direction_mₑ": {"at 10° from c": 15, "at 10° from the normal to the bc plane": "over 50", "along b": "over 50"}, "electron_density_of_states_mass_mₑ": 13, "effective_density_of_conduction_states_at_300_K_per_cm3": 1.2e+21, "distance_to_the_next_conduction_band_of_its_spin_eV": 0.0, "hole_mass_mₑ": 3.4, "hole_masses_by_direction_mₑ": {"at 10° from the normal to the ab plane": 2.5, "along b": 2.8, "at 10° from a": 8.7}, "hole_density_of_states_mass_mₑ": 3.1, "effective_density_of_valence_states_at_300_K_per_cm3": 1.3e+20, "distance_to_the_next_valence_band_of_its_spin_eV": 0.0}, "ground_state": {"method": "r²SCAN+rVV10", "program": "dft", "energy_above_hull_meV_per_atom": 189, "magnetic_order": "antiferromagnetic"}, "notes_on_the_results": {"notes": ["Electrons: 14.6 mₑ at 10° from c, 51 at 10° from the normal to the bc plane and 86 along b, with a harmonic mean of 30.1. Their density-of-states mass, with all bands and valleys, is 13.0 mₑ. At the edge's own wavevector, the next band of its spin lies 0.06 eV higher. Among the states within 0.1 eV of the edge, that vertical distance falls to zero.", "The gap of these bands, 1.35 eV, is well under HSE06's, 2.46, so their edges may be other states than the real ones, or have other shapes.", "The magnetic cell is twice as large as the crystal's primitive cell. That folds the bands, so the next band can be the same one, brought from another wavevector.", "The remaining notes are on the crystal's structure and ground state.", "The crystal's relaxation moved far from the starting structure."], "on_the_method": {"known_error": "We have no test on magnets or on bands as narrow as its electrons' and holes', whose masses depend strongly on the functional, and whose real carriers often hop as small polarons."}}, "run_times": {"this_property": ["r²SCAN+rVV10 single point with band energies, 7 runs (28 atoms, 48 k-points, spin-polarised): from 3.9 min (bands at 26 k-points) to 14 min (bands at 172 k-points) on 16 vCPUs (Intel Xeon), summing to 59 min.", "BoltzTraP2, band interpolation and Boltzmann transport (28 atoms, 28 bands, 167 irreducible k-points): 4 s on 4 vCPUs (AMD EPYC).", "Together these used 16 vCPU-hours."]}}